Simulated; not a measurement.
{"property": "hyperfine couplings of a paramagnetic defect, as ESR and ENDOR would see them", "host": "4H-SiC", "formula": "SiC", "defect": "an interstitial N next to an interstitial O", "symbol": "N_i–O_i", "charge": 0, "spin_S": "1/2", "method": "Every coupling is calculated by DFT, and not measured, in the plane-wave PAW program VASP 6.6.1 (a patched build), with the tensors as in Szász, Hornos, Marsman and Gali (Phys. Rev. B 88, 075202). Each is under its method's name: the screened hybrid HSE06; DD-PBE0, an unscreened hybrid with a share of 1/ε∞ = 0.151 of exact exchange (with ε∞ from r²SCAN in our DFT code); the meta-GGA r²SCAN; or the GGA PBEsol. With less exact exchange a trapped carrier tends to spread further. The cell has 160 sites, on r²SCAN's lattice from our DFT code, with the Γ point alone, a cutoff of 400 eV and the PAW files C, N, O and Si_GW. The starting structure and the spin came from an earlier search over sites, shapes and spins, in r²SCAN and HSE06 in our DFT code. HSE06 relaxed it at that spin, aiming at forces under 0.05 eV/Å. Each method was then made self-consistent at that one structure and spin, from HSE06's orbitals. To show the one k-point's error, which is probably smaller in the hybrids, PBEsol was also run on a 2×2×2 Monkhorst–Pack mesh. The contact term includes VASP's perturbative term for the core's polarisation at C, N and O, which VASP finds with a GGA's potential in every method. It leaves out the frozen core's polarisation at Si. The calculation is scalar-relativistic, with no spin–orbit coupling, and so has no g shift and no orbital term. It has no vibrations either. Nuclear spins, moments and abundances are from EasySpin's table, after Stone (IAEA INDC(NDS)-0658 and 0650).", "lab_check": "For nuclei other than transition-metal guests' own, the method passed its check against 73 measured couplings of 45 centres: HSE06's median error in a coupling's size was 7%, with 65 within 30%. DD-PBE0's was 7%, r²SCAN's 10% and PBEsol's 19%. HSE06's median error in 16 measured quadrupole couplings' sizes was 8%, and 58 of 71 centres had the point group of their source's model. Signs weren't checked, and many of the measured values were read from abstracts or from others' tables. Another 8 measured centres have no finished calculation.", "known_error": "In tests in HSE06 on a few centres, the largest coupling of the atom with the most spin changed by up to 7% in a cell twice as large (5 centres, in SiC, AlN, Si₃N₄ and HfO₂), by up to 3% with a higher cutoff and finer grids (9 centres), and by under 1% when relaxed further (10). In the first two of those tests, weaker couplings changed by up to 11% and 6%. All of those were at the Γ point. For five more centres in smaller cells of InGaZnO₄, In₂O₃ and ZnO, three of them at a mean-value point, the higher cutoff and finer grids changed none by over 4%. In narrower gaps the spin reaches further, and the errors are larger: for Se⁺ in Si, in PBEsol, 512 sites on a mesh changed the nearest Si's coupling by about 20%, and a weaker one by over a factor of two. Each PAW file was tested on a few small radicals or free ions, against all-electron X2C in PySCF in the same functional, with the coupling's operator by our own code. Each isotope below has VASP's error in a for the worst test with s-like spin, and for the worst with pure p or d spin, whose a comes from polarisation alone, where there was such a test. Those errors are percentages of the all-electron HSE06 value, and a positive one lies on the side away from zero. With p or d spin, much of r²SCAN's and PBEsol's difference from HSE06 in a is this error in the core's treatment, so b and the atoms' spins compare the functionals more fairly. The field gradients weren't tested in that way. Quadrupole couplings of B, Zn, Ga, Ge and In may be somewhat off. Searching 61 defects again, with three times the random moves, found a lower state at 7 of their 183 stable charges (4%).", "definitions": "Couplings are for H = S·A·I, with the state's whole spin S, and include the sign of the isotope's magnetic moment. The isotropic part a is the contact term. The axial part b is half of the dipolar principal value of largest size, so an axial tensor has a + 2b along its axis and a − b across it. At g = 2, 28.0 MHz splits a line by 1 mT. Vzz is the electric field gradient's principal value of largest size, and η is |Vxx − Vyy|/|Vzz|. In the methods other than HSE06, b and Vzz are from the principal values whose axes lie nearest to HSE06's. An atom's spin is the net spin, in electrons, of all the space that is nearer to it than to any other atom, so a vacancy's is shared among its neighbours. The parts by angular momentum are those within its PAW sphere, which misses much of a diffuse orbital and can take in some of a neighbour's. Places are in Å from the defect's middle. They and the axes are in the Cartesian frame of the primitive cell below. A small v is a vacancy.", "notes": ["In the search this charge was never the lowest, at any Fermi level in the gap, so it would be seen only out of equilibrium, as after light or irradiation."], "structure_in_HSE06": {"in_words": "One O lies between the sites, with 1 C at 1.36 Å and 3 Si at 1.81 to 2.10 Å. One N lies 0.68 Å from a 4-fold site of C, with 1 C at 1.35 Å and 2 Si at 1.72 to 1.83 Å. Those two atoms are 2.11 Å apart. Of the host's other atoms, these have drawn apart: C–Si from 1.88 to 2.73 Å.", "atoms_as_element_x_y_z_spin": ["O -0.01 -1.00 -0.34 0.07", "N 0.01 1.00 0.34 0.37", "C 0.00 -0.27 0.81 0.17", "Si 0.01 2.42 1.31 0.00", "Si 0.00 0.47 -1.41 0.00", "Si 1.51 -2.19 -1.16 0.00", "Si -1.52 -2.19 -1.17 0.00", "C -1.62 -0.42 -1.94 0.04", "C 1.61 -0.42 -1.94 0.04", "C 1.63 -2.38 0.75 0.02", "C -1.64 -2.39 0.75 0.02", "Si -1.72 -0.69 1.48 0.07", "Si 1.71 -0.68 1.48 0.07", "C 0.00 -3.13 -1.83 0.00", "C 0.00 2.27 -1.93 0.00"]}, "spin_on_all_atoms_by_element": {"HSE06": {"C": 0.37, "N": 0.37, "O": 0.07, "Si": 0.18}, "DD-PBE0": {"C": 0.38, "N": 0.34, "O": 0.08, "Si": 0.19}, "r²SCAN": {"C": 0.39, "N": 0.34, "O": 0.08, "Si": 0.19}, "PBEsol": {"C": 0.41, "N": 0.29, "O": 0.09, "Si": 0.21}, "PBEsol on the mesh": {"C": 0.41, "N": 0.3, "O": 0.08, "Si": 0.21}}, "isotopes": {"¹⁴N": {"I": "1", "γ/2π_MHz/T": 3.078, "Q_barn": 0.02044, "natural_abundance_percent": 99.632, "tests_on_radicals": {"with s-like spin": {"all_electron_a_in_HSE06_MHz": 127, "VASP's_error_percent": {"HSE06": 2, "r²SCAN": 13, "PBEsol": 5}}, "with pure p spin": {"all_electron_a_in_HSE06_MHz": 26.2, "VASP's_error_percent": {"HSE06": 6, "r²SCAN": 67, "PBEsol": 22}}, "VASP's_error_in_b_in_HSE06_percent": 3}}, "¹⁷O": {"I": "5/2", "γ/2π_MHz/T": -5.774, "Q_barn": -0.0256, "natural_abundance_percent": 0.038, "tests_on_radicals": {"with s-like spin": {"all_electron_a_in_HSE06_MHz": -275, "VASP's_error_percent": {"HSE06": 3, "r²SCAN": 15, "PBEsol": 6}}, "with pure p spin": {"all_electron_a_in_HSE06_MHz": -58.8, "VASP's_error_percent": {"HSE06": 5, "r²SCAN": 69, "PBEsol": 19}}, "VASP's_error_in_b_in_HSE06_percent": 2}}, "²⁹Si": {"I": "1/2", "γ/2π_MHz/T": -8.465, "natural_abundance_percent": 4.6832, "tests_on_radicals": {"with s-like spin": {"all_electron_a_in_HSE06_MHz": -416, "VASP's_error_percent": {"HSE06": 1, "r²SCAN": -5, "PBEsol": 2}}, "with pure p spin": {"all_electron_a_in_HSE06_MHz": -145, "VASP's_error_percent": {"HSE06": 3, "r²SCAN": -15, "PBEsol": 8}}, "VASP's_error_in_b_in_HSE06_percent": -1}}, "¹³C": {"I": "1/2", "γ/2π_MHz/T": 10.708, "natural_abundance_percent": 1.07, "tests_on_radicals": {"with s-like spin": {"all_electron_a_in_HSE06_MHz": 288, "VASP's_error_percent": {"HSE06": 1, "r²SCAN": 9, "PBEsol": 5}}, "with pure p spin": {"all_electron_a_in_HSE06_MHz": 83.2, "VASP's_error_percent": {"HSE06": 5, "r²SCAN": 40, "PBEsol": 19}}, "VASP's_error_in_b_in_HSE06_percent": 3}}}, "about_the_shells": "No symmetry was imposed on the runs. The approximate point group has those of the crystal's operations that keep the nearby atoms within 0.07 Å (0.2 Å in a flexible network, if its bonds match), and the main spins and their couplings within 15%, in HSE06 or on a mesh if one was run. Spins and tensors are averaged over it, since the supercell and its k-point often have less symmetry than the defect. Where they split like nuclei by more than that, the group found is too low. A shell is the nuclei of one element that lie about as far from the defect's middle and whose principal values match within about 5% of the largest, by symmetry or by chance. Its values are their mean, and its place, neighbours and axis are those of one of them. Only the defect's own atoms, those with the most spin and the most strongly coupled are given, and none that lies nearly as close to the defect's image in the next cell. The values are for one frozen structure, whose spin can be gathered on fewer atoms than ESR finds. A real centre that hops or tunnels between like distortions shows their average, and one on another of the host's sites may differ.", "approximate_point_group": "Cs", "shells": [{"nucleus": "¹⁴N", "count": 1, "role": "the defect's own and the one with the most spin in HSE06", "place_Å": "0.01 1.00 0.34", "neighbours": "1 C at 1.35 Å and 2 Si at 1.72 to 1.83 Å", "spin_on_each_atom": {"HSE06": 0.37, "DD-PBE0": 0.344, "r²SCAN": 0.34, "PBEsol": 0.292, "PBEsol on the mesh": 0.302}, "spin_in_its_sphere_in_HSE06": {"s": 0.01, "p": 0.254}, "isotropic_a_MHz": {"HSE06": 14.2, "DD-PBE0": 10.8, "r²SCAN": 20.1, "PBEsol": 6.31, "PBEsol on the mesh": 6.7}, "core's_part_of_a_in_HSE06_MHz": -20.0, "axial_b_MHz": {"HSE06": 20.0, "DD-PBE0": 18.5, "r²SCAN": 18.5, "PBEsol": 15.2, "PBEsol on the mesh": 15.8}, "principal_values_in_HSE06_MHz": [54.2, -5.85, -5.72], "axis_of_b_in_HSE06": "1.00 0.00 0.00", "quadrupole_coupling_eQVzz/h_MHz": {"HSE06": -1.19, "DD-PBE0": -1.07, "r²SCAN": -1.06, "PBEsol": -0.87, "PBEsol on the mesh": -0.86}, "η_in_HSE06": 0.33}, {"nucleus": "¹⁷O", "count": 1, "role": "the defect's own", "place_Å": "-0.01 -1.00 -0.34", "from_the_nearest_atom_with_the_most_spin_Å": 2.11, "neighbours": "1 C at 1.36 Å and 3 Si at 1.81 to 2.10 Å", "spin_on_each_atom": {"HSE06": 0.074, "DD-PBE0": 0.08, "r²SCAN": 0.082, "PBEsol": 0.089, "PBEsol on the mesh": 0.08}, "spin_in_its_sphere_in_HSE06": {"s": 0.001, "p": 0.065}, "isotropic_a_MHz": {"HSE06": -6.4, "DD-PBE0": -5.33, "r²SCAN": -10.4, "PBEsol": -3.56, "PBEsol on the mesh": -2.81}, "core's_part_of_a_in_HSE06_MHz": 11.7, "axial_b_MHz": {"HSE06": -14.4, "DD-PBE0": -15.4, "r²SCAN": -15.7, "PBEsol": -16.4, "PBEsol on the mesh": -14.7}, "principal_values_in_HSE06_MHz": [-35.2, 8.37, 7.63], "axis_of_b_in_HSE06": "1.00 0.00 0.00", "quadrupole_coupling_eQVzz/h_MHz": {"HSE06": -7.78, "DD-PBE0": -7.59, "r²SCAN": -7.63, "PBEsol": -7.09, "PBEsol on the mesh": -7.2}, "η_in_HSE06": 0.01}, {"nucleus": "²⁹Si", "count": 2, "place_Å": "-1.72 -0.69 1.48", "from_the_nearest_atom_with_the_most_spin_Å": 2.67, "neighbours": "4 C at 1.84 to 1.89 Å", "spin_on_each_atom": {"HSE06": 0.069, "DD-PBE0": 0.067, "r²SCAN": 0.067, "PBEsol": 0.064, "PBEsol on the mesh": 0.064}, "spin_in_its_sphere_in_HSE06": {"s": 0.011, "p": 0.044, "d": 0.009}, "isotropic_a_MHz": {"HSE06": -88.3, "DD-PBE0": -87.5, "r²SCAN": -96.0, "PBEsol": -87.6, "PBEsol on the mesh": -86.1}, "axial_b_MHz": {"HSE06": -15.9, "DD-PBE0": -15.5, "r²SCAN": -15.2, "PBEsol": -14.2, "PBEsol on the mesh": -14.2}, "principal_values_in_HSE06_MHz": [-120, -72.6, -72.1], "axis_of_b_in_HSE06": "0.82 0.40 -0.41"}, {"nucleus": "¹³C", "count": 1, "place_Å": "0.00 -0.27 0.81", "from_the_nearest_atom_with_the_most_spin_Å": 1.35, "neighbours": "1 N at 1.35 Å, 1 O at 1.36 Å and 2 Si at 1.89 Å", "spin_on_each_atom": {"HSE06": 0.165, "DD-PBE0": 0.161, "r²SCAN": 0.154, "PBEsol": 0.151, "PBEsol on the mesh": 0.153}, "spin_in_its_sphere_in_HSE06": {"s": 0.002, "p": 0.095}, "isotropic_a_MHz": {"HSE06": -12.4, "DD-PBE0": -11.7, "r²SCAN": -3.08, "PBEsol": -7.18, "PBEsol on the mesh": -6.94}, "core's_part_of_a_in_HSE06_MHz": -22.1, "axial_b_MHz": {"HSE06": 21.9, "DD-PBE0": 21.0, "r²SCAN": 21.0, "PBEsol": 18.5, "PBEsol on the mesh": 18.8}, "principal_values_in_HSE06_MHz": [-36.2, -32.6, 31.5], "axis_of_b_in_HSE06": "1.00 0.00 0.00"}, {"nucleus": "¹³C", "count": 2, "place_Å": "-1.62 -0.42 -1.94", "from_the_nearest_atom_with_the_most_spin_Å": 3.14, "neighbours": "4 Si at 1.84 to 1.93 Å", "spin_on_each_atom": {"HSE06": 0.036, "DD-PBE0": 0.04, "r²SCAN": 0.043, "PBEsol": 0.046, "PBEsol on the mesh": 0.042}, "spin_in_its_sphere_in_HSE06": {"s": 0.004, "p": 0.021}, "isotropic_a_MHz": {"HSE06": 26.7, "DD-PBE0": 27.5, "r²SCAN": 30.0, "PBEsol": 29.3, "PBEsol on the mesh": 28.2}, "core's_part_of_a_in_HSE06_MHz": -3.63, "axial_b_MHz": {"HSE06": 3.92, "DD-PBE0": 4.22, "r²SCAN": 4.5, "PBEsol": 4.67, "PBEsol on the mesh": 4.34}, "principal_values_in_HSE06_MHz": [34.5, 22.8, 22.7], "axis_of_b_in_HSE06": "0.66 0.06 0.75"}, {"nucleus": "²⁹Si", "count": 1, "place_Å": "0.00 0.47 -1.41", "from_the_nearest_atom_with_the_most_spin_Å": 1.83, "neighbours": "1 O at 1.81 Å, 1 N at 1.83 Å and 3 C at 1.88 to 1.92 Å", "spin_on_each_atom": {"HSE06": 0.001, "DD-PBE0": 0.003, "r²SCAN": 0.001, "PBEsol": 0.007, "PBEsol on the mesh": 0.007}, "spin_in_its_sphere_in_HSE06": {"s": -0.002, "p": -0.007, "d": 0.007}, "isotropic_a_MHz": {"HSE06": 20.5, "DD-PBE0": 18.3, "r²SCAN": 20.4, "PBEsol": 12.8, "PBEsol on the mesh": 12.4}, "axial_b_MHz": {"HSE06": 0.87, "DD-PBE0": 0.7, "r²SCAN": 0.72, "PBEsol": 0.25, "PBEsol on the mesh": 0.28}, "principal_values_in_HSE06_MHz": [22.3, 19.8, 19.5], "axis_of_b_in_HSE06": "1.00 0.00 0.00"}, {"nucleus": "¹³C", "count": 2, "place_Å": "-1.56 3.14 0.68", "from_the_nearest_atom_with_the_most_spin_Å": 2.67, "neighbours": "4 Si at 1.84 to 1.91 Å", "spin_on_each_atom": {"HSE06": 0.019, "DD-PBE0": 0.019, "r²SCAN": 0.02, "PBEsol": 0.02, "PBEsol on the mesh": 0.023}, "spin_in_its_sphere_in_HSE06": {"s": 0.002, "p": 0.011}, "isotropic_a_MHz": {"HSE06": 13.0, "DD-PBE0": 12.6, "r²SCAN": 13.6, "PBEsol": 12.1, "PBEsol on the mesh": 13.5}, "core's_part_of_a_in_HSE06_MHz": -1.88, "axial_b_MHz": {"HSE06": 2.25, "DD-PBE0": 2.23, "r²SCAN": 2.35, "PBEsol": 2.17, "PBEsol on the mesh": 2.45}, "principal_values_in_HSE06_MHz": [17.5, 10.8, 10.7], "axis_of_b_in_HSE06": "-0.52 0.85 0.12"}, {"nucleus": "²⁹Si", "count": 1, "place_Å": "0.01 2.42 1.31", "from_the_nearest_atom_with_the_most_spin_Å": 1.72, "neighbours": "1 N at 1.72 Å and 3 C at 1.84 to 1.88 Å", "spin_on_each_atom": {"HSE06": 0.0, "DD-PBE0": 0.001, "r²SCAN": -0.001, "PBEsol": 0.003, "PBEsol on the mesh": 0.003}, "spin_in_its_sphere_in_HSE06": {"s": -0.002, "p": -0.005, "d": 0.005}, "isotropic_a_MHz": {"HSE06": 14.2, "DD-PBE0": 12.2, "r²SCAN": 14.0, "PBEsol": 8.99, "PBEsol on the mesh": 9.53}, "axial_b_MHz": {"HSE06": -0.14, "DD-PBE0": -0.1, "r²SCAN": -0.1, "PBEsol": -0.05, "PBEsol on the mesh": 0.01}, "principal_values_in_HSE06_MHz": [14.4, 14.3, 14.0], "axis_of_b_in_HSE06": "0.00 0.02 1.00"}], "agreement_between_methods": {"about": "Each is against HSE06. The overlap is 1 − Σ|s − s′|/Σ(|s| + |s′|) over all atoms, and is 1 where their spins are the same. The counts and the mean are over the shells above that have a principal value of 5 MHz or more in HSE06, and the mean is of the changes' sizes, in the principal value whose axis lies nearest to that of HSE06's largest.", "DD-PBE0": {"overlap_of_the_atoms'_spins": 0.97, "shells_with_the_same_sign_of_a": "8 of 8", "same_strongest_shell": true, "mean_change_in_the_largest_principal_value_percent": 7}, "r²SCAN": {"overlap_of_the_atoms'_spins": 0.96, "shells_with_the_same_sign_of_a": "8 of 8", "same_strongest_shell": true, "mean_change_in_the_largest_principal_value_percent": 10}, "PBEsol": {"overlap_of_the_atoms'_spins": 0.9, "shells_with_the_same_sign_of_a": "8 of 8", "same_strongest_shell": true, "mean_change_in_the_largest_principal_value_percent": 20}}, "host_crystal": {"space_group": "P6_3mc", "primitive_cell_Å": ["3.0779 0.0000 0.0000", "-1.5390 2.6655 0.0000", "0.0000 0.0000 10.0772"], "supercell_matrix": [[0, 4, 0], [2, -1, -1], [-5, -2, 0]], "nearest_image_Å": 12.3}, "run_times": ["a rough start in PBEsol or PBEsol+U, an HSE06 relaxation, and the couplings in HSE06 and then in the three other methods, and in PBEsol on a mesh, in VASP (162 atoms): 8,003 s on 16 vCPUs (AMD EPYC)."]}